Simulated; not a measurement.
{"formula": "BaP2", "space_group": "P2_1/c", "property": "lattice thermal conductivity", "of": {"temperature_K": 600}, "method": {"name": "the phonons' Boltzmann equation with three-phonon, four-phonon and isotope scattering, and wave-like tunnelling between branches, on forces from r²SCAN+rVV10", "program": "The DFT code, phono3py 4.13 and FourPhonon 1.3, with our own scripts for the force constants", "known_error": "In our tests near 300 K, some in PBEsol, crystals that were too anharmonic for this method or had imaginary modes came out at 0.3 to 4 times the measured value."}, "notes": ["An element's sites are numbered in the order in which the structure lists them.", "Wavevectors q are in the reciprocal axes of the conventional cell."], "caution": "Some of these results are doubtful; see the notes after them.", "structure": {"cell": {"a": 6.372, "b": 12.17, "c": 7.711, "beta": 126.73}, "sites": [["Ba", "2a", 0, 0, 0], ["Ba", "4e", 0.2731, 0.1611, 0.6666], ["P", "4e", 0.1764, 0.7054, 0.3473], ["P", "4e", 0.32, 0.6263, 0.9686], ["P", "4e", 0.4319, 0.6075, 0.3045]], "relaxed_in": "r²SCAN+rVV10", "starting_structure": "a calculated one from the Materials Project"}, "values": {"conductivity_W_per_m_K": null}, "ground_state": {"method": "r²SCAN+rVV10", "program": "dft", "energy_above_hull_meV_per_atom": 0, "magnetic_order": "none"}, "notes_on_the_results": {"notes": ["The conductivity isn't settled, since in displacements as large as thermal motion's at 600 K the cubic forces are 31.5% of the harmonic ones, and we trust force constants of the lattice at rest only up to 30%. The fitted force constants give no imaginary phonon.", "Its phonons' widths are on average 11.0% of their frequencies, where we trust this perturbation theory only up to 8%. Without four-phonon scattering, whose calculated rates are unsure once they are so high, the mean width would be 7.0%. The solution itself came to 0.50 W/(m K), as a mean over directions. That and the figures below may be far off, and count as no values. In our tests, crystals that were too anharmonic mostly came out at 0.4 to 0.9 times their measured conductivities, but CuI at 4 times. The force constants were fitted to the forces in 78 randomly displaced supercells, with Born charges found by perturbation theory with r²SCAN.", "By direction, the solution came to 0.51 W/(m K) along a, 0.50 along b and 0.54 along c, and its principal values are 0.46, 0.50 and 0.54. The lowest lies 13° from the normal to b and c.", "The heat capacity is 1.52 MJ/(m³ K). In displacements as large as classical thermal motion's, the cubic forces are 31% of the harmonic ones. The strongest bonds set that figure, which says little of a loosely held atom. Over all the modes, most of which carry little heat, the phonons' widths are on average 11.0% of their frequencies, and would be 7.0% without four-phonon scattering. Four-phonon collisions make 18% of the scattering of those that carry the heat.", "Half of the heat is carried by phonons below 35 cm⁻¹, and nine tenths below 93, in a spectrum that reaches 423 and whose widest gap runs from 254 to 365. Half is carried by free paths of over 3.5 nm, in modes that hold 0.95% of the heat capacity. Half is carried by phonons that are faster than 1.8 km/s, and half by those that live longer than 1.9 ps. These medians follow whichever modes still carry the heat, so more scattering can raise them.", "By frequency, in steps of 20 cm⁻¹ from zero, the shares of the heat are 16, 41, 16, 11, 7, 3 and 1%, with 4% above 140. By branch, counted from the lowest at each wavevector, the first 6 carry 11, 20, 16, 17, 3 and 4%, and the other 48 together 29%.", "These are the 8 modes with the largest shares of the heat on this mesh of 405 wavevectors, each with its number of equivalent wavevectors, its frequency, speed and lifetime, and their joint share: branch 4 at q = (1/9, 0, −1/9), ×2, 25 cm⁻¹, 3.8 km/s, 9.0 ps, 3.6%; branch 3 at q = (0, 1/5, 0), ×2, 21 cm⁻¹, 3.6 km/s, 10 ps, 3.5%; branch 1 at q = (0, 1/5, 0), ×2, 11 cm⁻¹, 2.0 km/s, 28 ps, 2.8%; branch 2 at q = (0, 0, 1/9), ×2, 12 cm⁻¹, 1.9 km/s, 26 ps, 2.6%; branch 2 at q = (1/9, 1/5, −1/9), ×4, 20 cm⁻¹, 2.4 km/s, 8.4 ps, 2.2%; branch 4 at q = (1/9, 0, 0), ×2, 31 cm⁻¹, 4.0 km/s, 4.5 ps, 2.0%; branch 2 at q = (0, 1/5, 0), ×2, 14 cm⁻¹, 2.4 km/s, 12 ps, 1.7%; branch 4 at q = (1/9, 1/5, 0), ×4, 38 cm⁻¹, 3.5 km/s, 3.1 ps, 1.7%. The modes nearest Γ also stand for the longer waves that the mesh misses, so their shares, and those of the lowest frequencies, depend on the mesh. The four-phonon rates are sampled at random, so the lifetime and share of a mode that is scattered mostly that way can be far off.", "It would be 16% higher without four-phonon scattering, the same with one isotope of each element, and the same by relaxation times, which treat every collision as resisting the flow. Tunnelling between modes gives 42% of it, or 0.21 W/(m K), which is left out of the shares of the heat above. Our own correction for the longest sound waves, which phono3py's mesh samples poorly, gives 8% of the conductivity. In grains of 100 nm, whose walls scatter every phonon, it is 0.47 W/(m K), or 94% as much. Of the heat in those grains, tunnelling aside, half is carried below 38 cm⁻¹ and nine tenths below 96, and the lowest three branches carry 45%. With the bulk crystal's tunnelling, the conductivity within such a grain is 0.48 W/(m K) along a, 0.46 along b and 0.51 along c. Tunnelling isn't calculated again for the mean values without four-phonon scattering, with one isotope of each element and in grains, but is held at 0.21 W/(m K).", "By the fitted force constants, the lowest optical mode at Γ is 12 cm⁻¹, with 51% of its kinetic energy on Ba (47% on Ba1) and 49% on P (25% on P1 and 17% on P2); and the lowest mode of the waves that double the cell, at q = (0, 0, 1/2), is 22 cm⁻¹, with 64% of its kinetic energy on Ba (52% on Ba1 and 12% on Ba2) and 36% on P (17% on P1 and 13% on P2). Under 40 cm⁻¹ the fit can be off by tens of cm⁻¹, and can hide a weak instability.", "At 600 K its phonons are strongly damped. Heat then also shifts their frequencies, which is left out, and can change the value by a third or more.", "In its harmonic spectrum, by frozen waves, a mode at Γ or on the zone's boundary is too soft, beside the calculation's noise, to be sure of its frequency or that it's real.", "The remaining notes are on the crystal's structure and ground state.", "At its size, the gap in r²SCAN+rVV10 is typically 20 to 40% too narrow, by our tests, and can be under half the real one."]}, "run_times": {"this_property": ["Drawing of randomly displaced supercells: 1 s on 4 vCPUs (AMD EPYC).", "r²SCAN+rVV10 single point, 82 runs: from 8 s (54 atoms, 6 k-points) to 35 s (90 atoms, 8 k-points) on 16 vCPUs (AMD EPYC), summing to 25 min.", "r²SCAN DFPT permittivity and Born charges with their ground state (18 atoms, 84 k-points, further k-points of its own for the field's response): 1.8 min on 16 vCPUs (AMD EPYC).", "phono3py and FourPhonon, phonon Boltzmann transport with three-phonon scattering and randomly sampled four-phonon processes, after a fit of force constants to given forces (18 atoms, 405 three-phonon q-points): 6.1 min on 16 vCPUs (Intel Xeon).", "Together these used 8.8 vCPU-hours."]}}